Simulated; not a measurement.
{"formula": "Au8Ge3Bi3", "space_group": "C2/m", "property": "orbital make-up of the electronic states", "method": {"name": "r²SCAN, with Löwdin's projections of the states", "program": "our DFT code", "known_error": "In our tests on 61 crystals, our DFT code and VASP agreed within 0.05 eV on a centre and 1 point on a share nine times in ten, but another choice of orbitals often changes a share by 10 to 60% of itself, and typically moves a centre by 0.1 eV, or by 0.3 for an early metal's d and 0.7 for a metal's p."}, "notes": ["Our DFT code projects the states on free atoms' orbitals, made orthogonal by Löwdin's method, and our own script averages over energy, so counts and shares are approximate.", "A shell's centre is the mean energy of the middle 80% of its filled states, over all its element's atoms, and its marks are the means around their 10% and 90% points. Its count includes its share of the bonds, so a formally empty shell has one too.", "Energies are from the Fermi level, and states are counted down to −12 eV, or −17 for Ge 4s, Ge 4p, Bi 6s and Bi 6p. A shell may have gaps between its marks, so its centre is a mean and needn't be a level. Weight in a distant band can pull a mark far out, and the centre too.", "Densities of states are of both spins, and are converged to about 5%, except beside narrow peaks and in dips. Those at the Fermi level are averaged over about 0.1 eV, so beside a steep edge they take in its tail.", "The rest of the states lies in shells that aren't named, such as most elements' outer s, or in no orbital, as between the atoms. Most metals' empty p shells aren't projected on, so their neighbours' counts and shares take in part of that weight.", "These states are calculated without spin–orbit coupling, which would split Au 5d and Bi 6p."], "values": {"filled_shells": {"Au 5d": {"electrons_per_atom": 9.6, "centre_eV": -4.82, "lower_mark_eV": -6.2, "upper_mark_eV": -3.2}, "Ge 4s": {"electrons_per_atom": 1.7, "centre_eV": -8.38, "lower_mark_eV": -10.7, "upper_mark_eV": -1.7}, "Ge 4p": {"electrons_per_atom": 2.8, "centre_eV": -3.85, "lower_mark_eV": -7.3, "upper_mark_eV": -0.6}, "Bi 6s": {"electrons_per_atom": 1.9, "centre_eV": -11.06, "lower_mark_eV": -12.3, "upper_mark_eV": -4.5}, "Bi 6p": {"electrons_per_atom": 3.1, "centre_eV": -3.32, "lower_mark_eV": -6.6, "upper_mark_eV": -0.5}}, "states_at_the_fermi_level_per_eV_per_atom": 0.41, "mean_states_per_eV_per_atom_in_ranges_from_the_fermi_level": {"−1.5 to 0 eV": 0.39, "−0.3 to 0 eV": 0.38, "0 to 0.3 eV": 0.4, "0 to 1.5 eV": 0.39}, "shares_at_the_fermi_level_percent": {"Bi 6p": 35, "Ge 4p": 25, "Au 5d": 16, "Ge 4s": 5, "Bi 6s": 1, "the rest": 18}, "states_at_the_fermi_level_per_eV_per_atom_of_its_element": {"Au 5d": 0.11, "Ge 4s": 0.086, "Ge 4p": 0.48, "Bi 6s": 0.023, "Bi 6p": 0.67}}, "structure": {"cell": {"a": 16.344, "b": 4.25, "c": 9.921, "beta": 117.99}, "sites": [["Au", "4i", 0.1223, 0, 0.9045], ["Au", "4i", 0.1323, 0, 0.3652], ["Au", "4i", 0.3816, 0, 0.287], ["Au", "4i", 0.4719, 0, 0.8177], ["Ge", "2a", 0, 0, 0], ["Ge", "4i", 0.315, 0, 0.4723], ["Bi", "2c", 0, 0, 0.5], ["Bi", "4i", 0.2928, 0, 0.879]], "relaxed_in": "r²SCAN", "starting_structure": "a calculated one from the Alexandria database"}, "ground_state": {"method": "r²SCAN", "program": "our DFT code", "energy_above_hull_meV_per_atom": 79, "magnetic_order": "none"}, "notes_on_the_results": {"notes": ["Within 1.5 eV of the Fermi level the density of states, per eV and atom and averaged over about 0.1 eV, is highest (0.49) at +1.40 eV. Within 1.5 eV of the Fermi level it is lowest (0.33) at +0.55 eV."]}, "run_times": {"this_property": ["Our DFT code, r²SCAN single point with density of states (14 atoms, 9×9×9 k-mesh, 17×17×17 k-mesh for the density of states): 8.4 min on 16 vCPUs (Intel Xeon)."]}}